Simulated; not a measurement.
{"formula": "LaRh2", "space_group": "Fd-3m", "property": "relaxed structure and ground state", "method": {"name": "HSEsol", "program": "dft", "in_general": "The crystal is relaxed with density functional theory in a plane-wave PAW code, using HSEsol, a hybrid of PBEsol with a quarter of exact exchange at short range, with spin. DFT starts from a learned potential's guess (PET-MAD or PET-OMat) where that lies near the starting structure, and from the starting structure too where the guess goes far. A few collinear magnetic orders are tried wherever a moment survives, and the relaxation keeps the starting symmetry unless such an order lowers it. All this is at 0 K, for perfectly ordered crystals, without zero-point energy, spin–orbit coupling, a Hubbard U or long-range dispersion forces. Here r²SCAN relaxes each crystal first and searches its magnetic orders. HSEsol then relaxes it again on a coarser k-mesh, and its energy is corrected to the usual mesh by the change that r²SCAN shows between the two. In HSE06, where we tested it, that leaves an error of about 2 meV per atom in an insulator, and up to 20 in a metal. Where both functionals give a crystal no moments and a gap of over 0.15 eV, and r²SCAN shows that the coarser mesh displaces its structure, that is corrected in the same way.", "caveats": ["HSEsol keeps HSE06's screening length, which HSE06's authors chose partly by its agreement with 13 solids' measured band gaps."]}, "notes": ["HSEsol began from r²SCAN's result, and ran on a coarser k-mesh. Its energy is corrected to the usual mesh by the change that r²SCAN shows between the two, which in a metal leaves it uncertain by 5 to 20 meV per atom."], "values": {"volume_Å3_per_atom": 17.91, "density_g_per_cm3": 10.66, "formation_energy_eV_per_atom": -0.824, "band_gap_eV": 0.0, "magnetic_order": "none"}, "structure": {"origin_choice": 2, "cell": {"a": 7.547}, "sites": [["La", "8a", 0.125, 0.125, 0.125], ["Rh", "16d", 0.5, 0.5, 0.5]], "relaxed_in": "HSEsol", "starting_structure": "a measured one from the Crystallography Open Database", "before_relaxation": {"space_group": "Fd-3m", "origin_choice": 2, "cell": {"a": 7.628}, "sites": [["La", "8a", 0.125, 0.125, 0.125], ["Rh", "16d", 0.5, 0.5, 0.5]]}}, "measured": ["Measured at an unlisted temperature: a = 7.628 Å (Transactions of the Metallurgical Society of AIME 245, 1561, 1969; COD 1539384). The relaxed volume is 3.1% smaller."], "notes_on_the_results": {"notes": ["Relaxed LaRh₂: space group Fd-3m, 6 atoms in the primitive cell, 17.91 Å³ per atom, 10.66 g/cm³", "Neighbours: La has 12 Rh at 3.13 Å and 4 La at 3.27 Å. Rh has 6 Rh at 2.67 Å and 6 La at 3.13 Å [icosahedron].", "Formation energy: −0.824 eV per atom, from double hcp La (space group P6_3/mmc) and fcc Rh (space group Fm-3m).", "Magnetism: no moments. No lower state with moments came from a search in r²SCAN, or from a start with high spins in HSEsol.", "r²SCAN had relaxed the crystal to 18.66 Å³ per atom.", "Band gap (HSEsol): none, so it is a metal."]}, "run_times": {"this_calculation": ["The learned potential PET-MAD, first guess at the structure, which DFT may not use (6 atoms): 12 s on 4 vCPUs (AMD EPYC).", "r²SCAN single point, 7 runs (6 atoms): from 4 s (7×7×7 k-mesh, light settings) to 7 s (9×9×9 k-mesh) on 4 vCPUs (AMD EPYC), summing to 40 s.", "r²SCAN relaxation (6 atoms, 7×7×7 k-mesh, 5 steps): 10 s on 4 vCPUs (AMD EPYC).", "HSEsol single point, 3 runs (6 atoms, 5×5×5 k-mesh): from 42 s (spin-polarised) to 62 s on 16 vCPUs, summing to 2.5 min.", "HSEsol relaxation (6 atoms, 5×5×5 k-mesh, 5 steps): 56 s on 16 vCPUs (AMD EPYC).", "Together these used 59 vCPU-minutes."]}}